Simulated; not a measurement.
{"material": "YH₂ on GaN(000-1)", "family": "contacts to nitride semiconductors", "design": {"semiconductor": "GaN", "face": "(000-1)", "contact": "YH2"}, "name": "YH₂ on GaN(000-1)", "semiconductor": "GaN", "semiconductor_face": "(000-1)", "contact": "YH2", "contact_structure": "relaxed from COD 9009050", "contact_space_group": "Fm-3m", "spin": "none, so any magnetic order is left out", "terminating_element": null, "segregated_element": null, "method": "Periodic cells of alternating semiconductor and contact, each with two interfaces and its own orientation of the contact, which takes the strain. The learned potential PET-MAD chose each cell's endings and arrangement. Our DFT code then relaxed all but the semiconductor's middle in r²SCAN (PAW, 480 eV). A barrier joins r²SCAN's Fermi level to the bulk's HSE06 band edges through the electrostatic potential in that middle, with spin–orbit coupling in the valence edge. It is the named face's, and the interface energy is the mean of that face's and the opposite one's. The interface energy is against the bulk semiconductor and the strained contact, whose strain energy is the learned potential's, at the chemical potentials given, and against the pure element for any added atoms. A relaxation has settled once its forces are under 0.12 eV/Å and the next step promises under 0.03 eV, or once they are under 0.35 eV/Å and two steps have gained under 0.03 eV.", "check_against_measurements": {"summary": "This method failed its comparison with measurements on such contacts. Against published electron barriers of 13 contacts on GaN and AlN, it was 1.16 eV off (root mean square), though studies of n-type and p-type layers differ by more than that among themselves. Within one study, the difference between two contacts was 1.00 eV off, which is worse than the 0.42 eV of predicting none. AlGaN₂, BN, most compounds and interface energies are unchecked. That comparison came before the search was made to favour stoichiometric faces, and a rerun of most of its cases was still worse than predicting none. The calculated gaps of GaN and AlN are 3.15 and 5.61 eV, against a measured 3.43 (Liu et al., MRS Proceedings) and 6.02 (Physical Review B 82, 075208, 2010). So these values are this method's, and aren't known to be a real contact's.", "properties": {}}, "notes": ["with one cell, the barrier is that of the arrangement found, and another search could give a different one", "on this polar face the barrier is rough, as the potential's slope in the semiconductor's middle is followed in a straight line to the face", "every interface is clean and at 0 K; the search lets the outer 3 to 4 Å of each crystal mix, which for a reactive metal can take up most or all of the contact, as that may be only 11 Å thick", "the search is short and can miss the lowest arrangement, and the barriers have no image lowering or band bending", "the k-mesh is shifted to leave out the zone's centre, so states at a band's very edge aren't sampled; a negative barrier means that the Fermi level lies in the band, and its size is rough", "VASP supplied the band edges' small steps from the k-mesh to the true extrema, and the spin–orbit shift", "the search could add or remove outer atoms, so the element that meets the contact needn't be the one that usually ends this face"], "caution": "Some of these results are doubtful; see the notes after them.", "electron_barrier_eV": 1.07, "hole_barrier_eV": 2.08, "hse06_band_gap_eV": 3.15, "interface_energy_J_per_m2": 0.37, "values_are": "means over the cells", "cells_without_a_result": 0, "barrier_standard_error_eV": 0.27, "barrier_standard_error_is": "from the 0.27 eV by which such a contact's cells usually scatter", "chemical_potentials_against_the_elements_eV": {"Ga": -0.65, "N": -0.65, "Y": -1.22, "H": -0.61}, "cells": [{"contact_face": "(111)", "contact_strains_percent": [0.1, 0.1], "area_angstrom2": 35.2, "formula": "H25Ga35N39Y15", "electron_barrier_eV": 1.07, "hole_barrier_eV": 2.08, "interface_energy_J_per_m2": 0.37, "rough_electron_barrier_at_the_opposite_face_eV": 0.12, "k_mesh": [6, 6, 1], "largest_force_eV_per_angstrom": 0.097, "relaxation_settled": true, "thickest_mixed_layer_angstrom": 0.8, "contact_atoms": 40, "contact_atoms_over_3.6_angstrom_from_the_semiconductors": 24, "structure_from_the_learned_potential": {"lattice_angstrom": [[6.377, 0.0, 0.0], [3.188, 5.523, 0.0], [2.895, 2.765, 38.462]], "species": ["H", "Y", "Y", "Y", "H", "H", "H", "H", "H", "N", "Y", "Y", "Y", "N", "N", "Ga", "N", "Ga", "N", "Ga", "N", "N", "Ga", "Ga", "Ga", "N", "Ga", "N", "N", "N", "Ga", "Ga", "Ga", "Ga", "Ga", "N", "N", "N", "N", "Ga", "Ga", "Ga", "Ga", "N", "N", "N", "N", "Ga", "Ga", "Ga", "Ga", "N", "N", "N", "N", "Ga", "Ga", "Ga", "Ga", "N", "N", "N", "N", "Ga", "Ga", "Ga", "Ga", "N", "N", "N", "N", "Ga", "Ga", "Ga", "Ga", "N", "N", "N", "N", "Ga", "Ga", "Ga", "Y", "N", "N", "N", "N", "Y", "Y", "H", "H", "H", "H", "H", "H", "H", "Y", "Y", "Y", "H", "H", "H", "H", "H", "H", "Y", "Y", "Y", "H", "H", "H", "H", "H", "H"], "cartesian_positions_angstrom": [[6.309, 0.736, -20.747], [6.435, 0.782, -16.627], [6.304, 4.474, -16.634], [3.118, 2.571, -16.379], [7.384, 2.656, -16.083], [4.177, 4.424, -16.119], [4.403, 0.734, -15.736], [2.004, 0.515, -15.311], [5.736, 3.147, -14.855], [3.026, 2.847, -14.162], [4.409, 4.56, -13.561], [4.358, 1.112, -13.425], [7.365, 2.836, -13.382], [6.526, 0.775, -12.71], [6.531, 4.876, -12.649], [6.363, 0.158, -10.809], [3.202, 3.798, -10.101], [6.402, 5.387, -10.757], [4.726, 0.932, -10.111], [4.73, 2.78, -10.931], [6.333, 3.602, -10.0], [1.652, 0.875, -10.059], [1.634, 2.763, -10.19], [4.768, 0.925, -8.148], [1.616, 0.871, -8.06], [4.761, 2.747, -7.452], [6.338, 3.67, -8.041], [1.615, 2.755, -7.525], [9.555, 5.55, -7.466], [6.394, 5.507, -7.451], [3.229, 3.731, -8.08], [-0.003, 0.009, -5.497], [1.602, 2.76, -5.515], [3.198, -0.003, -5.492], [4.776, 2.754, -5.493], [4.783, 0.919, -4.871], [6.38, 3.672, -4.887], [1.598, 0.922, -4.889], [3.186, 3.685, -4.886], [4.783, 0.92, -2.917], [6.377, 3.682, -2.917], [1.594, 0.92, -2.917], [3.188, 3.682, -2.917], [0.0, 0.0, -2.277], [1.594, 2.761, -2.277], [3.188, 0.0, -2.277], [4.783, 2.761, -2.277], [0.0, 0.0, -0.32], [1.594, 2.761, -0.32], [3.188, 0.0, -0.32], [4.783, 2.761, -0.32], [4.783, 0.92, 0.32], [6.377, 3.682, 0.32], [1.594, 0.92, 0.32], [3.188, 3.682, 0.32], [4.783, 0.92, 2.277], [6.377, 3.682, 2.277], [1.594, 0.92, 2.277], [3.188, 3.682, 2.277], [0.0, 0.0, 2.917], [1.594, 2.761, 2.917], [3.188, 0.0, 2.917], [4.783, 2.761, 2.917], [-0.001, 0.0, 4.863], [1.598, 2.767, 4.864], [3.192, 0.004, 4.872], [4.779, 2.763, 4.865], [4.791, 0.926, 5.51], [6.374, 3.676, 5.494], [1.587, 0.926, 5.494], [3.189, 3.687, 5.538], [1.6, 0.918, 7.431], [6.37, 3.692, 7.433], [4.78, 0.918, 7.457], [3.188, 3.69, 7.497], [3.183, 0.001, 8.025], [7.955, 2.757, 8.111], [4.79, 2.761, 8.128], [6.389, 0.017, 8.149], [7.902, 2.738, 10.037], [4.786, 2.75, 10.07], [6.386, 0.027, 10.104], [3.137, -0.018, 10.297], [3.17, 3.68, 10.662], [6.362, 3.46, 10.969], [4.92, 0.995, 10.903], [1.425, 1.075, 11.041], [6.199, 1.774, 12.515], [2.717, 3.393, 12.815], [3.516, 5.251, 13.526], [7.135, 3.638, 13.621], [4.17, 2.072, 13.594], [1.857, 1.777, 14.424], [5.996, 1.712, 15.075], [2.932, 3.626, 15.114], [2.93, -0.21, 15.24], [3.887, 1.684, 15.731], [0.807, -0.067, 15.682], [7.158, 3.49, 15.777], [1.793, 1.664, 16.65], [5.011, 3.534, 16.473], [5.024, -0.111, 16.492], [0.785, -0.058, 18.037], [3.983, 1.597, 18.048], [7.011, 3.547, 18.052], [1.839, 1.743, 18.837], [4.916, 3.543, 18.758], [5.023, -0.213, 18.791], [2.872, 3.532, 19.742], [2.864, -0.14, 19.562], [6.048, 1.68, 19.579], [1.79, 1.716, 21.124], [5.024, 3.542, 20.964], [4.99, -0.162, 21.084]]}, "structure_relaxed_in_r2scan": {"lattice_angstrom": [[6.377, 0.0, 0.0], [3.188, 5.523, 0.0], [2.906, 2.831, 38.354]], "species": ["H", "Y", "Y", "Y", "H", "H", "H", "H", "H", "N", "Y", "Y", "Y", "N", "N", "Ga", "N", "Ga", "N", "Ga", "N", "N", "Ga", "Ga", "Ga", "N", "Ga", "N", "N", "N", "Ga", "Ga", "Ga", "Ga", "Ga", "N", "N", "N", "N", "Ga", "Ga", "Ga", "Ga", "N", "N", "N", "N", "Ga", "Ga", "Ga", "Ga", "N", "N", "N", "N", "Ga", "Ga", "Ga", "Ga", "N", "N", "N", "N", "Ga", "Ga", "Ga", "Ga", "N", "N", "N", "N", "Ga", "Ga", "Ga", "Ga", "N", "N", "N", "N", "Ga", "Ga", "Ga", "Y", "N", "N", "N", "N", "Y", "Y", "H", "H", "H", "H", "H", "H", "H", "Y", "Y", "Y", "H", "H", "H", "H", "H", "H", "Y", "Y", "Y", "H", "H", "H", "H", "H", "H"], "cartesian_positions_angstrom": [[6.313, 0.749, -21.094], [6.449, 0.691, -16.741], [6.29, 4.387, -16.646], [3.115, 2.495, -16.376], [7.375, 2.556, -15.928], [4.16, 4.355, -16.08], [4.445, 0.645, -15.71], [2.045, 0.44, -15.273], [5.705, 3.181, -14.81], [3.033, 2.844, -14.166], [4.422, 4.533, -13.582], [4.361, 1.108, -13.413], [7.358, 2.814, -13.472], [6.534, 0.764, -12.73], [6.562, 4.868, -12.635], [6.368, 0.178, -10.835], [3.197, 3.814, -10.096], [6.414, 5.388, -10.771], [4.738, 0.93, -10.1], [4.734, 2.784, -10.936], [6.332, 3.608, -9.99], [1.658, 0.897, -10.069], [1.63, 2.782, -10.232], [4.768, 0.93, -8.158], [1.614, 0.886, -8.082], [4.753, 2.755, -7.452], [6.337, 3.673, -8.052], [1.612, 2.764, -7.505], [9.559, 5.561, -7.459], [6.389, 5.515, -7.451], [3.22, 3.744, -8.101], [-0.001, 0.016, -5.503], [1.604, 2.766, -5.519], [3.196, 0.003, -5.499], [4.774, 2.761, -5.5], [4.783, 0.926, -4.868], [6.38, 3.678, -4.884], [1.6, 0.928, -4.879], [3.187, 3.694, -4.878], [4.783, 0.92, -2.917], [6.377, 3.682, -2.917], [1.594, 0.92, -2.917], [3.188, 3.682, -2.917], [0.0, 0.0, -2.277], [1.594, 2.761, -2.277], [3.188, 0.0, -2.277], [4.783, 2.761, -2.277], [0.0, 0.0, -0.32], [1.594, 2.761, -0.32], [3.188, 0.0, -0.32], [4.783, 2.761, -0.32], [4.783, 0.92, 0.32], [6.377, 3.682, 0.32], [1.594, 0.92, 0.32], [3.188, 3.682, 0.32], [4.783, 0.92, 2.277], [6.377, 3.682, 2.277], [1.594, 0.92, 2.277], [3.188, 3.682, 2.277], [0.0, 0.0, 2.917], [1.594, 2.761, 2.917], [3.188, 0.0, 2.917], [4.783, 2.761, 2.917], [-0.0, -0.002, 4.872], [1.597, 2.764, 4.873], [3.191, 0.0, 4.879], [4.78, 2.761, 4.873], [4.79, 0.922, 5.505], [6.375, 3.676, 5.495], [1.589, 0.923, 5.494], [3.189, 3.683, 5.532], [1.596, 0.913, 7.444], [6.366, 3.686, 7.447], [4.776, 0.912, 7.464], [3.186, 3.683, 7.501], [3.182, -0.004, 8.041], [7.954, 2.753, 8.102], [4.785, 2.752, 8.124], [6.382, 0.01, 8.136], [7.911, 2.738, 10.047], [4.782, 2.738, 10.085], [6.379, 0.022, 10.107], [3.137, -0.021, 10.339], [3.17, 3.674, 10.66], [6.361, 3.454, 10.965], [4.924, 0.986, 10.926], [1.413, 1.066, 11.016], [6.227, 1.782, 12.555], [2.734, 3.439, 12.84], [3.541, 5.285, 13.517], [7.14, 3.626, 13.609], [4.206, 2.137, 13.576], [1.895, 1.797, 14.369], [6.015, 1.714, 15.033], [2.942, 3.646, 15.02], [2.918, -0.198, 15.223], [3.871, 1.716, 15.712], [0.788, -0.078, 15.71], [7.188, 3.509, 15.769], [1.795, 1.634, 16.607], [5.053, 3.542, 16.421], [4.998, -0.075, 16.421], [0.792, -0.077, 17.985], [3.982, 1.656, 17.991], [7.069, 3.533, 18.029], [1.83, 1.682, 18.782], [5.003, 3.559, 18.737], [5.018, -0.176, 18.75], [2.886, 3.53, 19.532], [2.895, -0.148, 19.493], [6.055, 1.704, 19.489], [1.809, 1.678, 21.063], [5.051, 3.518, 20.886], [5.001, -0.154, 21.012]]}}], "notes_on_the_results": {"known_limit": "This design's search didn't favour stoichiometric faces.", "notes": ["in cell 1 one or more of the contact's atoms have at least four N neighbours, as in their nitride, which the mixed layer's thickness can miss; the barrier is that of this reacted interface", "in cell 1 the two interfaces together hold much more N than the semiconductor's formula gives, as the search could add and remove atoms; a real contact with less N to draw on could have another barrier", "the chemical potentials given are in the middle of the range that the two crystals allow; the search could add or remove atoms at those, as if from a reservoir, and the interface energy includes what that gained; had the two crystals been their only source, with pure elements left over, the same cells would give about 1.7 J/m², or less if those elements reacted in turn"]}, "run_times": ["structure search with the learned potential PET-MAD (114 atoms): 478 s on 16 vCPUs (AMD EPYC).", "r²SCAN relaxation in our DFT code (114 atoms): 84 s on 16 vCPUs (AMD EPYC).", "r²SCAN single point in our DFT code (114 atoms): 266 s on 16 vCPUs (AMD EPYC)."]}